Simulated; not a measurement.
{"material": "amorphous SiO₂/largely crystalline HfO₂ with an oxide layer of 75% Eu and 25% Rb", "family": "dipole layers between amorphous silica and largely crystalline hafnia", "design": {"dopant": "Rb", "codopant": "Eu", "share": 75}, "added_cations_1e14_per_cm2": {"Eu": 5.44, "Rb": 1.81}, "method": "Learned potentials made this structure. NEP89 quenched the two films, and PET-MAD relaxed them, and then, with every mass set to 25 u, melted the middle of the stack at 5000 K, held it at 3200 K for 4.5 ps, cooled it to 1400 K in 9 ps and then to 100 K, and relaxed it. r²SCAN in VASP at 420 eV (PAW, Γ point, dipole correction) then relaxed it for up to 12 steps, towards 0.12 eV/Å. Atoms tagged 0 stayed where the potentials put them, and those tagged 2 moved as one body. A threshold shift is the vacuum step of a blank, which is the same stack with a layer of HfO₂, less this stack's. The learned potential is poor for open 4f shells, so it melted Y in place of Eu, and only the DFT relaxation tells the two apart. There Eu is trivalent, with its 4f electrons held in the core, so their levels are left out of the gap. Our DFT code has no PAW file of Eu, Gd or Yb with 4f in the core, so VASP calculated these cells. The undoped ones are our DFT code's.", "check_against_measurements": "This method missed its check: for six elements, differences between mean shifts were 0.32 V off, where 0.25 was allowed and predicting no change gives 0.44. That supports a large change's direction, and not its size. The other quantities are unchecked. No measured shift was compared for Eu. No measured shift was compared for Rb.", "limits": "There is no silicon channel, gate metal or fixed charge, and the layer was put at the interface by hand. The potentials have no explicit long-range electrostatics. PET-MAD's energies favour large dipoles more than r²SCAN's do, so it probably exaggerates differences between layers. The slab's free faces can set its gap. The melt's height is fixed by an assumed volume for each oxide, which the added thickness mostly repeats.", "note": "This is one small glass. Its step scatters from glass to glass by 0.6 to 1.2 V, depending on the layer, so only the mean of many is a prediction. A state's shares are of its weight inside VASP's PAW spheres, and another division would give other shares.", "zero_of_the_shifts": "The blank only adds HfO₂ to HfO₂, which should shift nothing, yet its vacuum step lies 0.26 ± 0.05 V from that of the stack with no layer, for an unknown cause. So the zero of these shifts is unsure by about that much, and those from the blank were mostly more negative than the measured ones.", "threshold_shift_of_all_cells_V": {"mean": -0.809, "standard_error": 0.083, "cells": 127, "mean_from_the_stack_with_no_layer": -0.547}, "r2SCAN": {"vacuum_step_hafnia_less_silica_eV": -1.477, "slab_gap_eV": 3.824, "highest_filled_state_shares": {"O": 0.89, "Si": 0.0, "Hf": 0.01, "Eu": 0.08, "Rb": 0.01}, "lowest_empty_state_shares": {"O": 0.16, "Si": 0.0, "Hf": 0.83, "Eu": 0.01, "Rb": 0.0}, "threshold_shift_V": 0.211, "largest_force_left_eV_per_angstrom": 0.078, "dopants": {"Eu": {"effective_coordination_number": 4.58, "oxygen_bond_angstrom": 2.272, "share_of_its_oxygens_on_Si": 0.24, "share_of_its_oxygens_on_Hf": 0.67}, "Rb": {"effective_coordination_number": 5.39, "oxygen_bond_angstrom": 2.874, "share_of_its_oxygens_on_Si": 0.58, "share_of_its_oxygens_on_Hf": 0.5}}, "Si_O_Si_bridges": 43, "oxygens_on_one_Si": 10, "O_O_bonds": 0}, "structure_from_the_learned_potentials": {"cell_angstrom": [10.5, 10.5, 29.0], "elements": "O O Si O O O O O O Si Si O Si Si Si O O O Si O O O Si O O O Si Si O O Si O O O Si O Si O O Si O O O O O Si O Si O Si Si O O Si Si Si O O O O O Si O O O O Si Si O O O O Hf O O Hf Hf O O Hf O O O Hf O O O O O O O O O Hf O O O Hf Hf O O Hf O Hf O O Hf O Hf O Hf O O O Hf O Hf Hf O O O O O Hf Hf O Hf Hf Hf Hf O O O O O O Hf O O O O Hf O O Eu O O O O Eu O O O Rb Eu Eu Rb O Eu O Eu O", "tags": "011110111000001011111011111000010110111000100010011000110110111011010101211221211111222112112222112221111222212121111222221121121111112211222222111111111111111111", "positions_angstrom": [[4.499, 5.243, 7.897], [2.049, 2.278, 9.178], [5.748, 4.265, 11.967], [2.096, 4.395, 15.233], [3.955, 7.181, 12.942], [5.368, 9.921, 7.726], [6.845, 4.365, 13.166], [9.893, 0.222, 9.914], [10.468, 5.483, 10.306], [0.792, 3.009, 8.547], [7.914, 2.068, 6.273], [8.447, 5.785, 8.406], [2.76, 0.124, 5.532], [0.438, 2.083, 5.762], [9.349, 6.48, 9.649], [2.792, 8.955, 5.119], [1.779, 3.69, 11.335], [10.144, 7.968, 9.45], [0.741, 4.949, 11.661], [8.216, 6.763, 10.743], [1.415, 9.51, 11.066], [0.823, 3.657, 5.378], [8.042, 7.914, 11.861], [5.993, 0.977, 9.734], [8.134, 7.422, 13.34], [8.04, 2.012, 11.004], [2.782, 2.735, 10.496], [3.788, 9.513, 7.92], [1.086, 4.467, 7.828], [6.609, 2.054, 5.268], [2.963, 7.455, 5.95], [3.723, 6.194, 10.315], [4.731, 3.863, 5.642], [5.6, 2.672, 11.726], [4.598, 5.043, 9.541], [4.02, 1.155, 5.114], [3.421, 6.071, 11.933], [1.811, 6.091, 12.126], [9.327, 8.958, 11.704], [8.201, 5.135, 6.949], [9.337, 1.757, 5.52], [6.716, 5.608, 6.38], [10.239, 1.765, 12.14], [8.079, 3.522, 6.977], [2.84, 0.066, 7.152], [6.01, 0.874, 8.142], [5.984, 4.961, 10.464], [5.057, 2.26, 5.8], [9.622, 5.495, 6.179], [9.633, 1.662, 10.668], [6.519, 1.501, 11.16], [3.342, 8.028, 7.427], [1.396, 0.926, 5.072], [5.08, 5.308, 6.368], [2.928, 10.163, 10.911], [3.474, 4.554, 16.008], [7.493, 1.018, 7.463], [2.999, 1.293, 11.244], [4.246, 4.732, 12.429], [1.676, 6.366, 5.967], [3.993, 3.577, 9.876], [5.614, 9.463, 12.425], [10.051, 2.839, 9.585], [4.261, 6.503, 5.569], [3.441, 9.722, 9.469], [3.802, 6.16, 16.171], [0.707, 5.04, 6.316], [10.361, 9.262, 10.49], [0.707, 1.94, 7.344], [10.143, 2.512, 15.363], [5.08, 1.998, 7.413], [6.383, 0.401, 12.325], [9.002, 4.788, 22.389], [6.617, 6.875, 19.361], [7.407, 7.93, 17.273], [3.751, 2.201, 23.494], [7.251, 2.202, 23.496], [1.896, 10.235, 20.289], [5.5, 6.15, 23.869], [3.178, 9.252, 17.252], [1.481, 7.645, 19.756], [4.097, 6.076, 18.762], [3.821, 8.867, 19.146], [5.665, 6.712, 17.44], [0.247, 8.924, 22.113], [9.004, 3.346, 23.918], [3.75, 8.923, 22.11], [7.383, 0.066, 18.21], [7.429, 2.418, 15.335], [3.755, 6.202, 21.91], [5.587, 10.22, 20.32], [9.302, 9.708, 15.553], [7.245, 8.922, 22.111], [8.995, 10.036, 22.396], [7.249, 6.204, 21.91], [8.996, 0.902, 23.868], [9.061, 5.056, 20.312], [6.941, 1.221, 19.744], [5.498, 10.04, 22.399], [7.255, 3.673, 22.102], [2.0, 3.343, 23.912], [0.302, 9.539, 19.272], [5.13, 2.137, 19.408], [3.73, 0.603, 19.686], [8.051, 2.841, 19.304], [0.251, 6.204, 21.909], [5.503, 4.79, 22.387], [5.5, 0.905, 23.875], [0.248, 7.447, 23.499], [6.636, 4.83, 17.518], [3.749, 7.448, 23.499], [3.503, 0.579, 17.679], [8.995, 8.592, 23.923], [5.486, 4.526, 20.318], [3.721, 3.883, 19.369], [2.45, 2.353, 19.751], [7.228, 4.756, 19.442], [0.249, 2.2, 23.492], [1.999, 6.148, 23.865], [3.753, 3.672, 22.1], [1.999, 0.901, 23.866], [0.247, 0.953, 21.909], [6.16, 6.43, 15.388], [7.681, 8.586, 19.085], [7.246, 7.447, 23.5], [4.719, 3.794, 15.293], [6.694, 4.287, 15.31], [1.999, 10.035, 22.394], [4.47, 7.653, 14.771], [0.199, 6.06, 19.662], [2.859, 8.917, 15.218], [8.92, 9.952, 20.25], [2.086, 5.065, 20.267], [0.222, 4.566, 18.305], [3.757, 0.953, 21.911], [1.999, 8.591, 23.921], [3.351, 7.215, 20.105], [1.154, 9.115, 17.447], [7.246, 0.953, 21.912], [0.251, 3.673, 22.098], [5.496, 8.594, 23.928], [2.003, 4.787, 22.387], [8.999, 6.15, 23.867], [5.502, 3.348, 23.914], [0.128, 4.664, 16.018], [6.548, 8.506, 11.519], [10.461, 6.86, 15.762], [8.569, 4.979, 15.282], [3.373, 3.856, 17.487], [8.984, 3.011, 13.53], [4.934, 8.466, 16.696], [5.632, 9.087, 13.989], [10.373, 0.894, 18.433], [5.174, 0.96, 15.379], [8.934, 1.059, 16.528], [0.645, 8.716, 15.299], [2.034, 2.146, 13.786], [10.277, 4.564, 12.86], [8.303, 7.28, 15.371], [4.056, 9.636, 11.951], [0.27, 2.621, 19.611], [9.54, 7.73, 19.099]]}, "structure_after_r2SCAN": {"cell_angstrom": [10.5, 10.5, 29.0], "elements": "O O Si O O O O O O Si Si O Si Si Si O O O Si O O O Si O O O Si Si O O Si O O O Si O Si O O Si O O O O O Si O Si O Si Si O O Si Si Si O O O O O Si O O O O Si Si O O O O Hf O O Hf Hf O O Hf O O O Hf O O O O O O O O O Hf O O O Hf Hf O O Hf O Hf O O Hf O Hf O Hf O O O Hf O Hf Hf O O O O O Hf Hf O Hf Hf Hf Hf O O O O O O Hf O O O O Hf O O Eu O O O O Eu O O O Rb Eu Eu Rb O Eu O Eu O", "tags": "011110111000001011111011111000010110111000100010011000110110111011010101211221211111222112112222112221111222212121111222221121121111112211222222111111111111111111", "positions_angstrom": [[4.499, 5.243, 7.897], [2.049, 2.296, 9.194], [5.691, 4.391, 11.946], [1.925, 4.554, 14.988], [3.853, 7.301, 12.89], [5.368, 9.921, 7.726], [6.742, 4.577, 13.164], [9.9, 0.247, 9.871], [10.429, 5.495, 10.282], [0.792, 3.009, 8.547], [7.914, 2.068, 6.273], [8.447, 5.785, 8.406], [2.76, 0.124, 5.532], [0.438, 2.083, 5.762], [9.335, 6.51, 9.628], [2.792, 8.955, 5.119], [1.71, 3.719, 11.351], [10.151, 7.99, 9.432], [0.684, 4.994, 11.651], [8.198, 6.834, 10.707], [1.419, 9.557, 11.054], [0.823, 3.657, 5.378], [8.054, 7.971, 11.838], [5.946, 1.009, 9.735], [8.186, 7.47, 13.31], [8.021, 2.039, 10.922], [2.742, 2.783, 10.524], [3.788, 9.513, 7.92], [1.086, 4.467, 7.828], [6.609, 2.054, 5.268], [2.963, 7.455, 5.95], [3.66, 6.266, 10.276], [4.731, 3.863, 5.642], [5.65, 2.784, 11.728], [4.547, 5.1, 9.533], [4.02, 1.155, 5.114], [3.347, 6.16, 11.896], [1.742, 6.155, 12.082], [9.342, 9.009, 11.676], [8.201, 5.135, 6.949], [9.337, 1.757, 5.52], [6.716, 5.608, 6.38], [10.179, 1.771, 12.126], [8.079, 3.522, 6.977], [2.84, 0.066, 7.152], [6.01, 0.874, 8.142], [5.939, 5.057, 10.442], [5.057, 2.26, 5.8], [9.622, 5.495, 6.179], [9.616, 1.675, 10.636], [6.498, 1.572, 11.136], [3.342, 8.028, 7.427], [1.396, 0.926, 5.072], [5.08, 5.308, 6.368], [2.935, 10.215, 10.905], [3.238, 4.763, 15.859], [7.493, 1.018, 7.463], [2.991, 1.341, 11.264], [4.182, 4.832, 12.396], [1.676, 6.366, 5.967], [3.951, 3.64, 9.917], [5.622, 9.548, 12.434], [10.042, 2.854, 9.568], [4.261, 6.503, 5.569], [3.442, 9.75, 9.467], [3.533, 6.38, 15.996], [0.707, 5.04, 6.316], [10.377, 9.292, 10.452], [0.707, 1.94, 7.344], [9.939, 2.668, 15.286], [5.08, 1.998, 7.413], [6.373, 0.495, 12.328], [8.58, 5.196, 22.284], [6.251, 7.18, 19.288], [6.989, 8.277, 17.227], [3.328, 2.609, 23.389], [6.828, 2.61, 23.391], [1.469, 10.618, 20.188], [5.077, 6.558, 23.764], [2.824, 9.593, 17.114], [1.08, 7.987, 19.641], [3.704, 6.44, 18.651], [3.376, 9.242, 19.041], [5.337, 6.975, 17.376], [-0.176, 9.333, 22.008], [8.581, 3.754, 23.813], [3.328, 9.332, 22.005], [6.985, 0.367, 18.146], [7.194, 2.656, 15.278], [3.332, 6.61, 21.806], [5.14, 10.603, 20.239], [8.997, 9.865, 15.443], [6.822, 9.331, 22.006], [8.573, 10.445, 22.291], [6.826, 6.612, 21.806], [8.574, 1.31, 23.764], [8.652, 5.448, 20.226], [6.513, 1.546, 19.643], [5.076, 10.448, 22.294], [6.833, 4.082, 21.998], [1.577, 3.751, 23.807], [-0.053, 9.822, 19.128], [4.731, 2.495, 19.29], [3.306, 0.98, 19.556], [7.662, 3.148, 19.314], [-0.171, 6.612, 21.804], [5.081, 5.198, 22.282], [5.077, 1.313, 23.77], [-0.175, 7.855, 23.394], [6.303, 5.097, 17.503], [3.327, 7.856, 23.394], [3.145, 0.922, 17.553], [8.572, 9.0, 23.818], [5.057, 4.9, 20.235], [3.326, 4.249, 19.26], [2.077, 2.72, 19.647], [6.836, 5.054, 19.412], [-0.173, 2.609, 23.388], [1.576, 6.556, 23.76], [3.331, 4.08, 21.996], [1.576, 1.31, 23.761], [-0.176, 1.361, 21.804], [5.902, 6.656, 15.357], [7.309, 8.898, 19.022], [6.823, 7.856, 23.395], [4.542, 3.976, 15.311], [6.501, 4.532, 15.286], [1.576, 10.443, 22.289], [4.227, 7.889, 14.712], [-0.19, 6.394, 19.562], [2.64, 9.236, 15.065], [8.537, 10.281, 20.167], [1.706, 5.459, 20.18], [-0.135, 4.865, 18.283], [3.334, 1.361, 21.807], [1.576, 8.999, 23.817], [2.952, 7.58, 19.983], [0.833, 9.448, 17.3], [6.824, 1.362, 21.807], [-0.171, 4.081, 21.994], [5.074, 9.003, 23.823], [1.58, 5.195, 22.282], [8.577, 6.558, 23.762], [5.079, 3.756, 23.809], [-0.029, 4.86, 15.969], [6.563, 8.591, 11.534], [10.307, 7.098, 15.712], [8.344, 5.224, 15.398], [2.968, 4.198, 17.382], [8.801, 3.112, 13.431], [4.544, 8.682, 16.654], [5.598, 9.178, 14.002], [10.003, 1.155, 18.339], [5.019, 1.13, 15.336], [8.643, 1.254, 16.445], [0.389, 8.937, 14.965], [1.857, 2.142, 13.848], [10.18, 4.66, 12.836], [8.067, 7.552, 15.403], [4.074, 9.707, 11.94], [-0.167, 2.882, 19.61], [9.166, 8.065, 18.959]]}, "run_times": ["melt and quench of 2 cells with the learned potential PET-MAD, 64 runs (162 atoms): 2,958 to 5,435 s each on 4 vCPUs (AMD EPYC, Intel Xeon).", "r²SCAN relaxation in VASP, 127 runs (162 atoms): 1,085 to 6,194 s each on 16 vCPUs (AMD EPYC, Intel Xeon).", "HSE06 single point in VASP, 4 runs (162 atoms): 1,265 to 1,934 s each on 16 vCPUs (AMD EPYC, Intel Xeon)."]}